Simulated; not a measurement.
{"formula": "AmTiSi3O9", "space_group": "P-6c2", "property": "plasma frequency and Fermi velocity", "method": {"name": "r²SCAN+U (U = 1.4 eV on Ti)", "program": "The DFT code and BoltzTraP2 26.3.1", "known_error": "In our tests on 28 metals, its plasma frequencies missed the measured ones by 13% in the median and were mostly too high, most of all in the magnets Fe and FeSn, at 1.7 and 2.6 times the measured."}, "notes": ["BoltzTraP2 interpolated the bands from 308 irreducible k-points. The sums over the Fermi surface are at 300 K, without spin–orbit coupling. The plasma frequency is Drude's, unscreened. All electrons are taken to have one mean free path λ, which isn't calculated. Correlations that make electrons heavier are left out.", "In reality an actinide's 5f bands are much changed by spin–orbit coupling and by correlation, which are left out, so these figures are only a rough guide wherever those bands reach the Fermi level.", "These figures depend on the U, and this method can leave a real Mott insulator metallic.", "These are the figures of the magnetic order that is given, and can change much with that order.", "The remaining notes are on the crystal's structure and ground state.", "Nearly all the compounds of Am from which the hull is built are copies of like elements' compounds, so a missing competing phase is likelier than usual.", "A partly filled 5f shell has several states in r²SCAN, and a calculation can end in one that is up to 0.1 eV per atom above the lowest, with another gap and another ranking of the magnetic orders. In our tests against measurement, r²SCAN bound trivalent americium too weakly, by about 0.8 eV for each Am atom, and tetravalent by 0.4. So it can make americium divalent where it really isn't.", "The ground state's moments on americium are the spins alone, without the orbital moments that spin–orbit coupling brings. In trivalent americium, the usual kind, the orbital moment cancels the spin, so americium may really have no moment.", "r²SCAN puts the filled 5f levels of americium too high and the empty ones too low, which can close a gap, and then makes its magnetic order unreliable.", "r²SCAN+U can choose the wrong magnetic order, or give one to a crystal that really has none."], "caution": "The crystal's structure or ground state is in some doubt; see the notes after the results.", "structure": {"cell": {"a": 6.492, "c": 9.857}, "sites": [["Am", "2a", 0, 0, 0], ["Ti", "2c", "1/3", "2/3", 0], ["Si", "6k", 0.4343, 0.0439, 0.25], ["O", "6k", 0.4114, 0.2834, 0.25], ["O", "12l", 0.0958, 0.4016, 0.1124]], "relaxed_in": "r²SCAN+U (U = 1.4 eV on Ti)", "starting_structure": "a guess, made by putting other elements into another crystal's structure, with its cell estimated from like compounds, by learned potentials and a fit to DFT's volumes"}, "values": {"plasma_frequency_eV": 0.35, "rms_fermi_velocity_1e5_m_per_s": 0.45, "resistivity_times_mean_free_path_1e-16_ohm_m2": 205, "lowest_plasma_frequency_eV": 0.24, "highest_plasma_frequency_eV": 0.51, "resistivity_times_mean_free_path_along_best_axis_1e-16_ohm_m2": 97.6, "resistivity_times_mean_free_path_along_worst_axis_1e-16_ohm_m2": 457, "spin_polarisation_of_current_percent": 100}, "ground_state": {"method": "r²SCAN+U", "program": "dft", "energy_above_hull_meV_per_atom": 39, "magnetic_order": "ferromagnetic", "kind_of_order_is_decided_in_this_method": false}, "notes_on_the_results": {"notes": ["The plasma frequency is 0.24 eV in the ab plane and 0.51 along c, with a root mean square of 0.35.", "The resistivity times λ is 457 × 10⁻¹⁶ Ω m² in the ab plane and 97.6 along c, with a harmonic mean of 205.", "The mean plasma frequency is 0.35 eV for the majority spin and 0.00 eV for the minority spin, which add in squares. In these sums the two spins have 0.30 and 0.00 states per eV and atom. With one relaxation time, the current's spin polarisation is 100%, in favour of the majority spin.", "The remaining notes are on the crystal's structure and ground state.", "The magnetic order is undecided, since the lowest states are too close to rank with confidence.", "The crystal comes out as a metal with its U, which suits insulators: a U favours moments, and an order of charges or orbitals that would open a gap can be missed.", "Spin–orbit coupling takes the ground state's density of states at the Fermi level from 0.32 to 0.46 per eV per atom."]}, "run_times": {"this_property": ["r²SCAN+U single point with band energies, 7 runs (28 atoms, 320 k-points, spin-polarised): from 2.7 min (bands at 24 k-points) to 9.7 min (bands at 320 k-points) on 16 vCPUs (Intel Xeon), summing to 42 min.", "BoltzTraP2, band interpolation and Boltzmann transport, 4 runs (28 atoms, 17 bands): from 4 s (144 irreducible k-points) to 7 s (308 irreducible k-points) on 4 vCPUs, summing to 22 s.", "Together these used 11 vCPU-hours."]}}